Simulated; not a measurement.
{"formula": "YVO4", "space_group": "I4_1/amd", "property": "elastic stiffness", "method": {"name": "r²SCAN, from the stresses under strains of about 1% with the atoms relaxed, at 0 K", "program": "dft", "known_error": "In our tests of r²SCAN on semiconductors and insulators without moments, the bulk modulus was typically 6% from the measured one (167 crystals), and the shear modulus 4%, mostly too high (57)."}, "notes": ["The constants are the independent ones, in Voigt's notation, with x along a and y in the plane of a and b.", "The first three moduli are a polycrystal's, as Hill's means of Reuss's and Voigt's bounds, and they give the sound speeds and the Debye temperature. The hydrostatic bulk modulus is a single crystal's, in the limit of zero pressure. The minimum conductivity is Cahill's estimate of what vibrations alone would carry in the same solid fully disordered, at high temperature, and isn't the crystal's.", "An elastically stable crystal can still have unstable vibrations.", "The remaining notes are on the crystal's structure and ground state.", "In our tests on thirteen oxides of pentavalent V, the gap in r²SCAN was from 13% narrower than the measured one to 30% wider, and more often wider."], "caution": "Some of these results are doubtful; see the notes after them.", "values": {"bulk_modulus_GPa": 139, "shear_modulus_GPa": 52.8, "young_modulus_GPa": 141, "poisson_ratio": 0.33, "elastically_stable": true, "elastic_constants_GPa": {"C11": 252, "C12": 49.3, "C13": 88.1, "C33": 321, "C44": 49.2, "C66": 17.6}, "density_g_per_cm3": 4.24, "hydrostatic_bulk_modulus_GPa": 137, "bulk_modulus_bounds_GPa": [137, 142], "shear_modulus_bounds_GPa": [42.4, 63.1], "universal_anisotropy_index": 2.5, "bulk_over_shear_modulus": 2.64, "young_moduli_along_x_y_z_GPa": [225, 225, 269], "linear_compressibilities_along_x_y_z_per_TPa": [2.87, 2.87, 1.54], "longitudinal_sound_speed_km_per_s": 7.04, "transverse_sound_speed_km_per_s": 3.53, "mean_sound_speed_km_per_s": 3.96, "debye_temperature_K": 497, "minimum_lattice_thermal_conductivity_W_per_m_K": 1.4}, "measured": ["The measured bulk modulus is 130 GPa, at room temperature, by high-pressure x-ray diffraction, on a powder (quoted by Errandonea and Garg, arXiv:1805.12418, 2018).", "The measured elastic constants are C₁₁ = 244.5 GPa, C₃₃ = 313.7 GPa, C₄₄ = 48.2 GPa and C₆₆ = 16.2 GPa, at 300 K (quoted by Mittal et al., arXiv:1902.08004, 2019).", "The measured elastic constants are C₁₂ = 48.9 GPa and C₁₃ = 81.2 GPa (quoted by Errandonea and Garg, arXiv:1805.12418, 2018).", "Crystals usually soften as they warm, so a modulus that is measured at room temperature tends to lie below the true one at 0 K.", "Measured: C11 244.5 GPa (zircon, 300 K, ultrasonic).", "Measured: C12 48.9 GPa.", "Measured: C13 81.2 GPa.", "Measured: C33 313.7 GPa (zircon, 300 K, ultrasonic).", "Measured: C44 48.2 GPa (zircon, 300 K, ultrasonic).", "Measured: C44 48.3 GPa.", "Measured: C66 16.2 GPa (zircon, 300 K, ultrasonic).", "Measured on YVO4 (I41/amd): Poisson's ratio 0.33 (single crystal, Nd-doped).", "Measured: Young's modulus 133 GPa.", "Measured: bulk modulus 138 GPa.", "Measured: density 4.22 g/cm³ (298 K).", "Measured: density 4.21 g/cm³ (wakefieldite, synthetic)."], "structure": {"origin_choice": 2, "cell": {"a": 7.129, "c": 6.284}, "sites": [["Y", "4a", 0, 0.75, 0.125], ["V", "4b", 0, 0.25, 0.375], ["O", "16h", 0, 0.066, 0.2014]], "relaxed_in": "r²SCAN", "starting_structure": "a measured one from the Crystallography Open Database"}, "ground_state": {"method": "r²SCAN", "program": "dft", "energy_above_hull_meV_per_atom": 0, "magnetic_order": "none"}, "notes_on_the_results": {"notes": ["The crystal is so anisotropic that its polycrystal's shear modulus, and what follows from that, is only a rough guide.", "The remaining notes are on the crystal's structure and ground state.", "Only estimates put some other structures of this formula higher, so one may still be lower. They rest on stored DFT results in the DFT code's r²SCAN and the DFT code's r²SCAN+rVV10, shifted by a fit to the scale of the DFT code's r²SCAN. Only the shift depends on structures that a learned potential relaxed."]}, "run_times": {"this_property": ["r²SCAN relaxation in a fixed cell for the elastic constants, 3 runs (12 atoms, 5×5×5 k-mesh): from 12 s (4 steps) to 22 s (6 steps) on 16 vCPUs (AMD EPYC), summing to 50 s.", "r²SCAN relaxation in a fixed cell for the elastic constants (12 atoms, 5×5×5 k-mesh, 4 steps): 16 s on 4 vCPUs (AMD EPYC).", "Together these used 14 vCPU-minutes."]}}